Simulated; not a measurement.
{"formula": "Ca2InSn", "space_group": "P4/mmm", "property": "Bader charges", "method": {"name": "r²SCAN, with Bader's analysis of the density", "program": "our DFT code", "known_error": "In our tests on over 100 crystals, our DFT code's and VASP's mean charges of an element differed by 0.01 e in the median, and by about 0.3 e at most, in perchlorates, where our DFT code's match a calculation with all the electrons."}, "notes": ["A Bader charge is not an oxidation state: in a salt it's usually smaller, and in an alloy it also counts how the atoms share the space.", "Our own script averages the atoms' charges, and gives any maximum of the density on a bond between two like atoms of a non-metal or metalloid to those atoms.", "Electrons between the atoms, as in an electride, count as an atom's unless the density has a maximum there.", "The values leave out spin–orbit coupling."], "structure": {"cell": {"a": 3.884, "c": 7.514}, "sites": [["Ca", "2g", 0, 0, 0.2532], ["In", "1c", 0.5, 0.5, 0], ["Sn", "1d", 0.5, 0.5, 0.5]], "relaxed_in": "r²SCAN", "starting_structure": "a calculated one from the Alexandria database"}, "values": {"mean_charges_e": {"Ca": 1.32, "In": -1.2, "Sn": -1.44}, "mean_basin_volumes_Å3": {"Ca": 15.4, "In": 40.4, "Sn": 42.2}}, "ground_state": {"method": "r²SCAN", "program": "our DFT code", "energy_above_hull_meV_per_atom": 82, "magnetic_order": "none"}, "notes_on_the_results": {"notes": ["The remaining notes are on the crystal's structure and ground state.", "Another structure of this formula, one from Alexandria in space group P2_1/m, lies 64 meV per atom below the crystal."]}, "run_times": {"this_property": ["Our DFT code, r²SCAN single point with Bader charges (4 atoms, 1,728 k-points): 11 s on 4 vCPUs (AMD EPYC)."]}}